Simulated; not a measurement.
{"formula": "Na2Cr2O7", "space_group": "P-1", "property": "spin–orbit splittings at the band edges", "method": {"name": "r²SCAN with spin–orbit coupling", "program": "dft", "known_error": "In our tests on 11 semiconductors with no atom heavier than tellurium, r²SCAN's split-off energies were typically 5% under the measured ones (in Carrier and Wei, arXiv:cond-mat/0403409), while its gaps are usually too narrow, and its spin splittings have had only one test against measurement (Sakano et al., arXiv:1205.3005)."}, "notes": ["The bands, and so the gap, were made self-consistent with spin–orbit coupling, with no atom moved.", "The crystal has an inversion, which with time reversal keeps every level twofold, so no band's spins are split.", "Coordinates of k are in the reciprocal axes of the conventional cell.", "The remaining notes are on the crystal's structure and ground state.", "In a chromate or an alkali metal's vanadate, the gap in r²SCAN can be too wide, as four were by 15 to 23% in our tests."], "caution": "The crystal's structure or ground state is in some doubt; see the notes after the results.", "structure": {"cell": {"a": 6.95, "b": 6.969, "c": 7.322, "alpha": 62.74, "beta": 85.12, "gamma": 82.86}, "sites": [["Na", "2i", 0.128, 0.2312, 0.3317], ["Na", "2i", 0.3404, 0.3855, 0.7456], ["Cr", "2i", 0.156, 0.7489, 0.2434], ["Cr", "2i", 0.3666, 0.8709, 0.8033], ["O", "2i", 0.0021, 0.3905, 0.7779], ["O", "2i", 0.0618, 0.8926, 0.3542], ["O", "2i", 0.2457, 0.7144, 0.7612], ["O", "2i", 0.3325, 0.5828, 0.3727], ["O", "2i", 0.2468, 0.9244, 0.0008], ["O", "2i", 0.3714, 0.1049, 0.6076], ["O", "2i", 0.4176, 0.2416, 0.1229]], "relaxed_in": "r²SCAN", "starting_structure": "a calculated one from the Materials Project"}, "values": {"r²SCAN_gap_without_the_coupling_eV": 2.82, "r²SCAN_gap_with_the_coupling_eV": 2.81, "valence_top_at": "zone-boundary point k = (0.5, 0.5, 0)", "conduction_bottom_at": "Γ", "valence_spin_splitting_meV": 0, "valence_spin_splitting_coefficient_α_eV_Å": 0, "conduction_spin_splitting_meV": 0, "conduction_spin_splitting_coefficient_α_eV_Å": 0}, "ground_state": {"method": "r²SCAN", "program": "dft", "energy_above_hull_meV_per_atom": 0, "magnetic_order": "none"}, "notes_on_the_results": {"notes": ["Without the coupling, neither edge is a threefold level that lies clear of the other bands, so no split-off energy is given.", "The remaining notes are on the crystal's structure and ground state.", "The crystal's relaxation moved far from the starting structure."]}, "run_times": {"this_property": ["r²SCAN+SOC single point with band energies (22 atoms, 36 k-points, with a search for the band edges over many further k-points): 23 s on 16 vCPUs (AMD EPYC)."]}}